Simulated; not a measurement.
{"formula": "Tl2ZnSnBr6", "space_group": "R-3", "property": "spin–orbit splittings at the band edges", "method": {"name": "r²SCAN with spin–orbit coupling", "program": "dft", "known_error": "In our tests on 11 semiconductors with no atom heavier than tellurium, r²SCAN's split-off energies were typically 5% under the measured ones (in Carrier and Wei, arXiv:cond-mat/0403409), while its gaps are usually too narrow, and its spin splittings have had only one test against measurement (Sakano et al., arXiv:1205.3005)."}, "notes": ["The bands, and so the gap, were made self-consistent with spin–orbit coupling, with no atom moved.", "The crystal has an inversion, which with time reversal keeps every level twofold, so no band's spins are split.", "Coordinates of k are in the reciprocal axes of the conventional cell.", "The remaining notes are on the crystal's structure and ground state.", "Without spin–orbit coupling, the gap in r²SCAN+rVV10 of a halide of Tl or Pb is typically about 10% too narrow."], "structure": {"cell": {"a": 7.769, "c": 17.975}, "sites": [["Tl", "6c", 0, 0, 0.236], ["Zn", "3a", 0, 0, 0], ["Sn", "3b", 0, 0, 0.5], ["Br", "18f", 0.0272, 0.4371, 0.7489]], "relaxed_in": "r²SCAN+rVV10", "starting_structure": "a calculated one from the Alexandria database"}, "values": {"r²SCAN_gap_without_the_coupling_eV": 1.9, "r²SCAN_gap_with_the_coupling_eV": 1.87, "valence_top_at": "zone-boundary point k = (0, 0.5, 1)", "conduction_bottom_at": "zone-boundary point k = (0.5, 0, 0.5)", "valence_spin_splitting_meV": 0, "valence_spin_splitting_coefficient_α_eV_Å": 0, "conduction_spin_splitting_meV": 0, "conduction_spin_splitting_coefficient_α_eV_Å": 0}, "ground_state": {"method": "r²SCAN+rVV10", "program": "dft", "energy_above_hull_meV_per_atom": 70, "magnetic_order": "none"}, "notes_on_the_results": {"notes": ["Without the coupling, neither edge is a threefold level that lies clear of the other bands, so no split-off energy is given.", "The remaining notes are on the crystal's structure and ground state.", "The crystal's relaxation began in space group R3 with 10 atoms in the primitive cell, and ended within 0.03 Å of the higher symmetry of space group R-3."]}, "run_times": {"this_property": ["r²SCAN single point, 2 runs (10 atoms): 3 s (3×3×3 k-mesh) and 8 s (5×5×5 k-mesh) on 4 vCPUs (AMD EPYC).", "r²SCAN single point with band energies, 2 runs (10 atoms, 3×3×3 k-mesh): 9 s (bands at 48 k-points) and 10 s (bands at 45 k-points) on 4 vCPUs (AMD EPYC).", "r²SCAN+SOC single point with band energies (10 atoms, 3×3×3 k-mesh, with a search for the band edges over many further k-points): 4 s on 16 vCPUs (AMD EPYC).", "Together these used 3.1 vCPU-minutes."]}}